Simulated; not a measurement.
{"formula": "LiFe(AsO4)(OH)", "space_group": "P-1", "property": "Bader charges", "method": {"name": "r²SCAN+U (U = 2.5 eV on Fe), with Bader's analysis of the density", "program": "our DFT code", "known_error": "In our tests on over 100 crystals, our DFT code's and VASP's mean charges of an element differed by 0.01 e in the median, and by about 0.3 e at most, in perchlorates, where our DFT code's match a calculation with all the electrons."}, "notes": ["Sites are numbered by element in the order of the structure's list, and are given only where an element's atoms differ by 0.05 e or more.", "A Bader charge is not an oxidation state: in a salt it's usually smaller, and in an alloy it also counts how the atoms share the space.", "Our own script averages the atoms' charges, and gives any maximum of the density on a bond between two like atoms of a non-metal or metalloid to those atoms.", "The remaining notes are on the crystal's structure and ground state.", "In our tests on oxides, the gap in r²SCAN with a U missed measured ones by 0.5 eV on average, and was about as often too wide as too narrow.", "r²SCAN+U can choose the wrong magnetic order, or give one to a crystal that really has none."], "structure": {"cell": {"a": 5.272, "b": 5.504, "c": 7.42, "alpha": 110.63, "beta": 105.22, "gamma": 98.15}, "sites": [["Li", "2i", 0.0682, 0.4422, 0.8199], ["Fe", "1a", 0, 0, 0], ["Fe", "1h", 0.5, 0.5, 0.5], ["H", "2i", 0.0084, 0.2757, 0.3527], ["As", "2i", 0.4501, 0.1346, 0.7672], ["O", "2i", 0.1242, 0.3153, 0.2781], ["O", "2i", 0.2084, 0.7647, 0.1124], ["O", "2i", 0.3023, 0.1752, 0.9477], ["O", "2i", 0.3383, 0.8164, 0.589], ["O", "2i", 0.3399, 0.3489, 0.6674]], "relaxed_in": "r²SCAN+U (U = 2.5 eV on Fe)", "starting_structure": "a measured one from the Crystallography Open Database"}, "values": {"mean_charges_e": {"Li": 0.91, "Fe": 2.02, "H": 0.6, "As": 2.85, "O": -1.28}, "charges_of_unlike_sites_e": {"O1": -1.29, "O2": -1.31, "O3": -1.27, "O4": -1.25, "O5": -1.27}, "mean_basin_volumes_Å3": {"Li": 3.2, "Fe": 7.6, "H": 2.0, "As": 7.5, "O": 14.7}}, "ground_state": {"method": "r²SCAN+U", "program": "our DFT code", "energy_above_hull_meV_per_atom": 0, "magnetic_order": "antiferromagnetic"}, "run_times": {"this_property": ["Our DFT code, r²SCAN+U single point with Bader charges (36 atoms, 120 k-points, spin-polarised): 87 s on 16 vCPUs (AMD EPYC)."]}}